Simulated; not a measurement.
{"formula": "Y3PTe2", "space_group": "C2/m", "property": "electric field gradients and quadrupole couplings", "method": {"name": "r²SCAN+rVV10", "program": "dft", "known_error": "In our tests on 74 crystals, 83 quadrupole couplings of various elements lay typically 10% from the measured ones, and within 25% four times in five, though small ones can be far off."}, "notes": ["The gradients are for atoms at rest. Vzz is the tensor's principal value of largest size. A site's number counts its element's sites in the structure's order.", "Spin–orbit coupling is left out, which can move the gradients at and beside Te. In our tests it moved some heavy elements' by next to nothing, and Bi's in Bi₂Se₃ by over half."], "caution": "Some of these results are doubtful; see the notes after them.", "values": {"sites": {"Y1": {"Vzz_1e21_V_per_m2": 1.87, "asymmetry": 0.08}, "Y2": {"Vzz_1e21_V_per_m2": 2.02, "asymmetry": 0.37}, "P": {"Vzz_1e21_V_per_m2": 0.13, "asymmetry": 0.36, "Vzz_axis": "at 75° to its shortest bond (to Y)"}, "Te1": {"Vzz_1e21_V_per_m2": -1.71, "asymmetry": 0.04}, "Te2": {"Vzz_1e21_V_per_m2": -6.99, "asymmetry": 0.24}, "Te3": {"Vzz_1e21_V_per_m2": 4.04, "asymmetry": 0.78}}}, "structure": {"cell": {"a": 7.272, "b": 12.576, "c": 7.442, "beta": 108.98}, "sites": [["Y", "4i", 0.2875, 0, 0.7867], ["Y", "8j", 0.2473, 0.3209, 0.7811], ["P", "4g", 0, 0.332, 0], ["Te", "2a", 0, 0, 0], ["Te", "2d", 0, 0.5, 0.5], ["Te", "4h", 0, 0.1587, 0.5]], "relaxed_in": "r²SCAN+rVV10", "starting_structure": "a calculated one from the Alexandria database"}, "ground_state": {"method": "r²SCAN+rVV10", "program": "dft", "energy_above_hull_meV_per_atom": 12, "magnetic_order": "none"}, "notes_on_the_results": {"notes": ["At P, a coarser mesh of k-points changes the gradient by 14%.", "By Löwdin's projections, P's p orbital along the axis of Vzz holds 1.36 electrons, and the two across it 1.35 each on average. These counts move charge from anions to cations, so they compare only between sites with like neighbours, and to about 0.03 electron. In our tests an imbalance of under 0.2 electron followed the gradient poorly.", "At Y1, Y2, Te1, Te2 and Te3, a coarser mesh of k-points may change the gradient by up to a quarter, or by 0.04 × 10²¹ V/m² where it is small."]}, "run_times": {"this_property": ["r²SCAN+rVV10 single point with electric field gradients, 2 runs (12 atoms): 18 s (288 k-points) and 31 s (648 k-points) on 16 vCPUs (AMD EPYC).", "r²SCAN+rVV10 single point (12 atoms, 288 k-points): 24 s on 16 vCPUs (AMD EPYC).", "Together these used 19 vCPU-minutes."]}}